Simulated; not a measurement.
{"series": "Ions by the loss of OtBu from B(OtBu)X2, in the gas", "what_changes": "the ligand X", "about": "These values are gathered from the members' own records, and the series may have further members that aren't given here. A pair of members is compared in the methods that have both. The methods disagree on it if two put it in opposite orders, each by more than any stated margin, and it's otherwise too close to tell if one is within that margin. Signs are counted likewise. A percentage is null where the mean size is within the margin. Agreement between methods doesn't show that they're right.", "quantities": [{"quantity": "the threshold at 0 K of dissociative attachment, with the electron on what is lost, in eV", "methods_and_checks": ["A threshold is the least energy that an electron has to bring for the parts at rest, with no barrier or resonance calculated, and a negative one means that the step gives out energy. Single points in PySCF, in a triple-zeta basis with diffuse functions (quadruple zeta for CCSD(T)), on ωB97X-D3(BJ) structures, with a shared spin–orbit shift and, unless the value is vertical, zero-point energy. A member may never have been made. Each ion has the lowest form that any start reached. Other isomers weren't searched for, and may lie lower. Thresholds of attachment aren't checked against measurements."], "members": [{"member": "e⁻ + BH2(OtBu) → BH2 + OtBu⁻ (X = H)", "ωB97M-V": 4.28, "PBE0-D3(BJ)": 4.17, "r²SCAN-D4": 4.0, "B2GP-PLYP-D3(BJ)": 4.17, "CCSD(T)": 4.17}, {"member": "e⁻ + BMe2(OtBu) → BMe2 + OtBu⁻ (X = Me)", "ωB97M-V": 4.05, "PBE0-D3(BJ)": 3.88, "r²SCAN-D4": 3.71, "B2GP-PLYP-D3(BJ)": 3.95, "CCSD(T)": 3.97}, {"member": "e⁻ + BCl2(OtBu) → BCl2 + OtBu⁻ (X = Cl)", "ωB97M-V": 4.11, "PBE0-D3(BJ)": 3.94, "r²SCAN-D4": 3.75, "B2GP-PLYP-D3(BJ)": 4.01, "CCSD(T)": 3.99}], "agreement": {"margin": 0.05, "all methods": {"on_each_member's_sign": {"agree": 3, "disagree": 0}, "on_each_pair's_order": {"agree": 2, "disagree": 0, "too_close_to_tell": 1}}, "PBE0-D3(BJ) against ωB97M-V": {"on_each_member's_sign": {"agree": 3, "disagree": 0}, "on_each_pair's_order": {"agree": 3, "disagree": 0}, "mean_difference": -0.15, "mean_absolute_difference_as_percent_of_the_mean_size": 3.6, "mean_absolute_difference_in_changes_between_members_as_percent_of_their_mean_size": 26.1}, "r²SCAN-D4 against ωB97M-V": {"on_each_member's_sign": {"agree": 3, "disagree": 0}, "on_each_pair's_order": {"agree": 2, "disagree": 0, "too_close_to_tell": 1}, "mean_difference": -0.327, "mean_absolute_difference_as_percent_of_the_mean_size": 7.9, "mean_absolute_difference_in_changes_between_members_as_percent_of_their_mean_size": 34.8}, "B2GP-PLYP-D3(BJ) against ωB97M-V": {"on_each_member's_sign": {"agree": 3, "disagree": 0}, "on_each_pair's_order": {"agree": 3, "disagree": 0}, "mean_difference": -0.103, "mean_absolute_difference_as_percent_of_the_mean_size": 2.5, "mean_absolute_difference_in_changes_between_members_as_percent_of_their_mean_size": 4.3}, "CCSD(T) against ωB97M-V": {"on_each_member's_sign": {"agree": 3, "disagree": 0}, "on_each_pair's_order": {"agree": 2, "disagree": 0, "too_close_to_tell": 1}, "mean_difference": -0.103, "mean_absolute_difference_as_percent_of_the_mean_size": 2.5, "mean_absolute_difference_in_changes_between_members_as_percent_of_their_mean_size": 17.4}}}, {"quantity": "the threshold at 0 K of dissociative ionisation, in eV", "methods_and_checks": ["A threshold is the least energy that an electron has to bring for the parts at rest, with no barrier or resonance calculated, and a negative one means that the step gives out energy. Single points in PySCF, in a triple-zeta basis with diffuse functions (quadruple zeta for CCSD(T)), on ωB97X-D3(BJ) structures, with a shared spin–orbit shift and, unless the value is vertical, zero-point energy. A member may never have been made. Each ion has the lowest form that any start reached. Other isomers weren't searched for, and may lie lower. The check that follows covers only the members that are marked as within it. On 16 measured thresholds of dissociative ionisation (of halomethanes, three hydrides and three carbonyls), ωB97M-V is off by a mean of 0.25 eV (2.1%), which passes the limit of 3% that was set beforehand, as do its trends."], "members": [{"member": "e⁻ + BH2(OtBu) → BH2⁺ + OtBu + 2 e⁻ (X = H)", "ωB97M-V": 14.22, "PBE0-D3(BJ)": 14.26, "r²SCAN-D4": 14.26, "B2GP-PLYP-D3(BJ)": 14.2, "CCSD(T)": 14.27}, {"member": "e⁻ + BMe2(OtBu) → BMe2⁺ + OtBu + 2 e⁻ (X = Me)", "ωB97M-V": 11.69, "PBE0-D3(BJ)": 11.62, "r²SCAN-D4": 11.52, "B2GP-PLYP-D3(BJ)": 11.77, "CCSD(T)": 11.93}, {"member": "e⁻ + BCl2(OtBu) → BCl2⁺ + OtBu + 2 e⁻ (X = Cl)", "ωB97M-V": 13.09, "PBE0-D3(BJ)": 13.04, "r²SCAN-D4": 12.94, "B2GP-PLYP-D3(BJ)": 13.14, "CCSD(T)": 13.22}], "agreement": {"margin": 0.05, "all methods": {"on_each_member's_sign": {"agree": 3, "disagree": 0}, "on_each_pair's_order": {"agree": 3, "disagree": 0}}, "PBE0-D3(BJ) against ωB97M-V": {"on_each_member's_sign": {"agree": 3, "disagree": 0}, "on_each_pair's_order": {"agree": 3, "disagree": 0}, "mean_difference": -0.0267, "mean_absolute_difference_as_percent_of_the_mean_size": 0.4, "mean_absolute_difference_in_changes_between_members_as_percent_of_their_mean_size": 4.3}, "r²SCAN-D4 against ωB97M-V": {"on_each_member's_sign": {"agree": 3, "disagree": 0}, "on_each_pair's_order": {"agree": 3, "disagree": 0}, "mean_difference": -0.0933, "mean_absolute_difference_as_percent_of_the_mean_size": 0.9, "mean_absolute_difference_in_changes_between_members_as_percent_of_their_mean_size": 8.3}, "B2GP-PLYP-D3(BJ) against ωB97M-V": {"on_each_member's_sign": {"agree": 3, "disagree": 0}, "on_each_pair's_order": {"agree": 3, "disagree": 0}, "mean_difference": 0.0367, "mean_absolute_difference_as_percent_of_the_mean_size": 0.4, "mean_absolute_difference_in_changes_between_members_as_percent_of_their_mean_size": 4.0}, "CCSD(T) against ωB97M-V": {"on_each_member's_sign": {"agree": 3, "disagree": 0}, "on_each_pair's_order": {"agree": 3, "disagree": 0}, "mean_difference": 0.14, "mean_absolute_difference_as_percent_of_the_mean_size": 1.1, "mean_absolute_difference_in_changes_between_members_as_percent_of_their_mean_size": 7.5}}}, {"quantity": "the threshold at 0 K of dissociative attachment, with the electron on what remains, in eV", "methods_and_checks": ["A threshold is the least energy that an electron has to bring for the parts at rest, with no barrier or resonance calculated, and a negative one means that the step gives out energy. Single points in PySCF, in a triple-zeta basis with diffuse functions (quadruple zeta for CCSD(T)), on ωB97X-D3(BJ) structures, with a shared spin–orbit shift and, unless the value is vertical, zero-point energy. A member may never have been made. Each ion has the lowest form that any start reached. Other isomers weren't searched for, and may lie lower. Thresholds of attachment aren't checked against measurements."], "members": [{"member": "e⁻ + BH2(OtBu) → BH2⁻ + OtBu (X = H)", "note": "The singlet of BH2⁻ lies too close to its triplet to be sure of its spin.", "ωB97M-V": 5.79, "PBE0-D3(BJ)": 5.43, "r²SCAN-D4": 5.22, "B2GP-PLYP-D3(BJ)": 5.85, "CCSD(T)": 5.8}, {"member": "e⁻ + BMe2(OtBu) → BMe2⁻ + OtBu (X = Me)", "ωB97M-V": 5.77, "PBE0-D3(BJ)": 5.66, "r²SCAN-D4": 5.57, "B2GP-PLYP-D3(BJ)": 5.82, "CCSD(T)": 5.69}, {"member": "e⁻ + BCl2(OtBu) → BCl2⁻ + OtBu (X = Cl)", "ωB97M-V": 4.46, "PBE0-D3(BJ)": 4.44, "r²SCAN-D4": 4.37, "B2GP-PLYP-D3(BJ)": 4.61, "CCSD(T)": 4.45}], "agreement": {"margin": 0.05, "all methods": {"on_each_member's_sign": {"agree": 3, "disagree": 0}, "on_each_pair's_order": {"agree": 2, "disagree": 1}}, "PBE0-D3(BJ) against ωB97M-V": {"on_each_member's_sign": {"agree": 3, "disagree": 0}, "on_each_pair's_order": {"agree": 2, "disagree": 0, "too_close_to_tell": 1}, "mean_difference": -0.163, "mean_absolute_difference_as_percent_of_the_mean_size": 3.1, "mean_absolute_difference_in_changes_between_members_as_percent_of_their_mean_size": 25.6}, "r²SCAN-D4 against ωB97M-V": {"on_each_member's_sign": {"agree": 3, "disagree": 0}, "on_each_pair's_order": {"agree": 2, "disagree": 0, "too_close_to_tell": 1}, "mean_difference": -0.287, "mean_absolute_difference_as_percent_of_the_mean_size": 5.4, "mean_absolute_difference_in_changes_between_members_as_percent_of_their_mean_size": 36.1}, "B2GP-PLYP-D3(BJ) against ωB97M-V": {"on_each_member's_sign": {"agree": 3, "disagree": 0}, "on_each_pair's_order": {"agree": 2, "disagree": 0, "too_close_to_tell": 1}, "mean_difference": 0.0867, "mean_absolute_difference_as_percent_of_the_mean_size": 1.6, "mean_absolute_difference_in_changes_between_members_as_percent_of_their_mean_size": 7.5}, "CCSD(T) against ωB97M-V": {"on_each_member's_sign": {"agree": 3, "disagree": 0}, "on_each_pair's_order": {"agree": 2, "disagree": 0, "too_close_to_tell": 1}, "mean_difference": -0.0267, "mean_absolute_difference_as_percent_of_the_mean_size": 0.6, "mean_absolute_difference_in_changes_between_members_as_percent_of_their_mean_size": 6.8}}}]}